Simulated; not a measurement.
{"formula": "Li2CaCrO4", "space_group": "I-42m", "property": "effective masses", "method": {"name": "r²SCAN+U without spin–orbit coupling or phonons, as the bare bands' conductivity masses, averaged over each edge's carriers at 300 K", "program": "The DFT code and BoltzTraP2 26.3.1"}, "notes": ["A carrier's mass is the harmonic mean over directions.", "The distance to the next band is the least at one k-point, among the states within 0.1 eV of the edge.", "The moments are held in their order, which a real crystal may have lost at 300 K. Another order, even of nearly the same energy, can halve or double a heavy mass.", "Values are capped at 50 mₑ. A heavier mass is only rough, and the interpolation's noise can make it far too light.", "These masses can depend strongly on the U, and with the same U two codes differed by a quarter in one of our tests. Real carriers in such a crystal may hop as small polarons, which are left out.", "The remaining notes are on the crystal's structure and ground state.", "In our tests on oxides, the gap in r²SCAN with a U missed measured ones by 0.5 eV on average, and was about as often too wide as too narrow.", "r²SCAN+U can choose the wrong magnetic order, or give one to a crystal that really has none."], "caution": "Some of these results are doubtful; see the notes after them.", "structure": {"cell": {"a": 5.149, "c": 6.512}, "sites": [["Li", "4d", 0, 0.5, 0.25], ["Ca", "2a", 0, 0, 0], ["Cr", "2b", 0, 0, 0.5], ["O", "8i", 0.2029, 0.2029, 0.3483]], "relaxed_in": "r²SCAN+U (U = 1 eV on Cr)", "starting_structure": "a calculated one from the Alexandria database"}, "values": {"electron_mass_mₑ": 20, "electron_masses_by_direction_mₑ": {"in the ab plane": 15, "along c": "over 50"}, "electron_density_of_states_mass_mₑ": 28, "effective_density_of_conduction_states_at_300_K_per_cm3": 3.8e+21, "distance_to_the_next_conduction_band_of_its_spin_eV": 0.0, "hole_mass_mₑ": 7.0, "hole_masses_by_direction_mₑ": {"in the ab plane": 5.1, "along c": 26}, "hole_density_of_states_mass_mₑ": 8.9, "effective_density_of_valence_states_at_300_K_per_cm3": 6.7e+20, "distance_to_the_next_valence_band_of_its_spin_eV": 0.08}, "ground_state": {"method": "r²SCAN+U", "program": "dft", "energy_above_hull_meV_per_atom": 40, "magnetic_order": "antiferromagnetic"}, "notes_on_the_results": {"notes": ["Electrons: 15.0 mₑ in the ab plane and 67 along c, with a harmonic mean of 20.2. Their density-of-states mass, with all bands and valleys, is 28.4 mₑ. At the edge's own wavevector, the next band of its spin lies 0.07 eV higher. Among the states within 0.1 eV of the edge, that vertical distance falls to zero.", "The magnetic cell is twice as large as the crystal's primitive cell. That folds the bands, so the next band can be the same one, brought from another wavevector."], "on_the_method": {"known_error": "We have no test on magnets or on bands as narrow as its electrons' and holes', whose masses depend strongly on the functional and the U, and whose real carriers often hop as small polarons."}}, "run_times": {"this_property": ["r²SCAN+U single point with band energies, 4 runs (16 atoms, 216 k-points, spin-polarised): from 18 s (bands at 42 k-points) to 1.7 min (bands at 320 k-points) on 16 vCPUs (Intel Xeon), summing to 3.8 min.", "r²SCAN+U single point with band energies (16 atoms, 216 k-points, bands at 1 k-point, spin-polarised): 53 s on 4 vCPUs (Intel Xeon).", "BoltzTraP2, band interpolation and Boltzmann transport (16 atoms, 10 bands, 187 irreducible k-points): 9 s on 4 vCPUs (AMD EPYC).", "Together these used 65 vCPU-minutes."]}}